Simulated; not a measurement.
{"formula": "SbOF3", "space_group": "P-1", "property": "point defect", "of": {"defect": "interstitial F"}, "method": {"name": "r²SCAN+rVV10 supercell at one k-point, searched from several starting structures in PBEsol, relaxed in VASP, given its energies by single points in our DFT code, corrected for its size, and set against HSE06's band edges", "program": "VASP 6.6.1 for the supercells' structures, with our DFT code for their energies, our DFT code for the band edges and the permittivity, and pydefect 0.10.1 for the correction", "known_error": "This sort of defect wasn't checked systematically, but donors' levels deeper than 0.1 eV were 0.4 eV from measured ones on average, and anion vacancies' 0.6 eV; formation energies were 0.5 eV off for Schottky and Frenkel pairs, nearly all in halides, and a like calculation of neutral oxygen vacancies was 0.8 eV off. All those tests but the oxygen vacancies' had VASP's energies for the supercells, and not our DFT code's. The cells weren't relaxed again in our DFT code, which would usually change the energies only slightly. A capture's relaxation and emission peak are more sensitive to that."}, "notes": ["Charges from +1 to −1 were calculated, in a supercell of 60 atoms whose images lie 9.6 Å apart. There, at one mean-value k-point, away from Γ, VASP relaxed nine defect structures with PBEsol, and then, with r²SCAN+rVV10, the best at each charge that the defect held. A relaxation stops, often at its first step in the second functional, once it is predicted to gain under 4 meV more in the first or 8 meV in the second, and that gain is counted. One that runs out of steps may have up to 50 meV left. The size correction (after Kumagai and Oba) uses a static permittivity of 2.9 to 7.2 by axis.", "The remaining notes are on the crystal's structure and ground state.", "The gap of a halide in r²SCAN+rVV10 is typically 25 to 35% too narrow, by our tests."], "caution": "Some of these results are doubtful; see the notes after them.", "values": {"host_band_gap_eV": 4.9, "stable_charges": [1, 0, -1], "transition_levels": [{"charges": "+1/0", "above_valence_band_eV": 1.91, "below_conduction_band_eV": 2.98}, {"charges": "0/-1", "above_valence_band_eV": 1.99, "below_conduction_band_eV": 2.91}], "formation_energy_with_fermi_level_at_valence_band_top_eV": {"+1": 0.58, "0": 2.5, "-1": 4.49}, "formation_energy_with_fermi_level_in_mid_gap_eV": 2.04, "growth_for_these_energies": {"chemical_potentials_from_elements_at_0_K_eV": {"F": -2.1}, "in_equilibrium_with": ["the phases into which the crystal would decompose, in its place", "solid SbF₅ (structure by analogy)", "solid SbO₂F from our own calculations", "solid Sb₇F₂₉ from the Materials Project"]}, "unpaired_electrons": {"+1": 0, "0": 1, "-1": 0}, "capture_of_a_carrier": {"charge_before": 0, "captures": "electron", "zero_phonon_line_eV": 2.91, "relaxation_energy_eV": 2.56, "mean_phonon_energy_meV": null, "huang_rhys_factor": null, "classical_barrier_to_nonradiative_capture_eV": null, "emission_peak_if_radiative_eV": null, "emission_width_at_300_K_eV": null}}, "structure": {"cell": {"a": 5.428, "b": 7.787, "c": 8.277, "alpha": 95.44, "beta": 115.02, "gamma": 100.42}, "sites": [["Sb", "2i", 0.0284, 0.0281, 0.2103], ["Sb", "2i", 0.0877, 0.3159, 0.5736], ["O", "2i", 0.0314, 0.7688, 0.6785], ["O", "2i", 0.1288, 0.8903, 0.3969], ["F", "2i", 0.0641, 0.8587, 0.0159], ["F", "2i", 0.184, 0.4475, 0.8003], ["F", "2i", 0.2336, 0.559, 0.5192], ["F", "2i", 0.3437, 0.1038, 0.9061], ["F", "2i", 0.4011, 0.1293, 0.2699], ["F", "2i", 0.4458, 0.2766, 0.6463]], "relaxed_in": "r²SCAN+rVV10", "starting_structure": "a calculated one from the Alexandria database"}, "ground_state": {"method": "r²SCAN+rVV10", "program": "our DFT code", "energy_above_hull_meV_per_atom": 33, "magnetic_order": "none"}, "notes_on_the_results": {"notes": ["Aligned by the mean electrostatic potential, HSE06's valence-band top lies 0.96 eV below r²SCAN+rVV10's, and its conduction-band bottom 0.39 eV above r²SCAN+rVV10's, whose gap is 3.55 eV with the supercell's settings. These values leave out spin–orbit coupling, which hardly changes the ground state's gap. Unless it is said below, a deep level stays put while those edges move, so its depth changes by that edge's shift.", "The formation energies and levels are from single points in our DFT code with r²SCAN+rVV10, at the same k-point, on the structures that VASP relaxed: the perfect cell's and the defect's at charges of +1, 0 and −1. The elements' energies are our DFT code's too, as the chemical potentials are. The structures, the spins, the orbitals that decide which states count and the relaxation that follows a capture are VASP's. So are r²SCAN's own gap and band edges above, and the energy by which the perfect crystal traps a carrier, which therefore compares only roughly with the energies here.", "At a charge of −1, it has 1 Sb at 1.90 Å, and one F atom has moved 1.1 Å away from it. At a charge of 0, with one unpaired electron and 65% of the atoms' spin on one O, it has 1 Sb at 1.97 Å, 1 O at 2.06 Å and 1 F at 2.35 Å. At a charge of +1, it has 1 O at 1.45 Å.", "By these energies the crystal can't form from F₂ and O₂ at 1000 K and 1 bar (−1.09 eV for F and −1.10 eV for O), so, of the growths that its competing phases allow, the one that needs the least of those gases is taken, whether or not it is the best. These energies put the crystal 33 meV per atom above its competing phases of other formulas, so it is taken as level with them, which narrows the chemical potentials' range or fixes them. From its element at 0 K, whatever else that would form, it costs 2.10 eV less.", "At a charge of 0 the defect can capture an electron from the conduction-band bottom, which frees 2.91 eV. The atoms then rearrange, by 15.1 amu^½ Å in mass-weighted distance, and give 2.56 eV to phonons, so the emission peaks at 0.35 eV. Of that relaxation, 0.43 eV is the correction for the cell's size, mostly for the ions' polarisation beyond it. The motion and its forces are only those within the cell. An atom moves by 1.5 Å or more, so that distance is too long if a like site lies nearer. By the forces that set off that motion, the phonons' mean energy is 44 meV, and so the Huang–Rhys factor is 59. That makes the band 0.79 eV wide at half its height in the cold, and 0.95 eV at 300 K. The two states' parabolas cross 0.01 eV up, which is the classical barrier to capture without light. Any error in HSE06's gap passes into these energies. One pair of parabolas doesn't describe so long a move, so the phonons' energy, the Huang–Rhys factor and the barrier can't be trusted. By these energies so much of what the capture frees goes to phonons that it would hardly give light, so its peak and width are only for information. The electron is taken from its band's edge, though by this method it first traps itself in this crystal, by 0.56 eV, which would lower the zero-phonon line by as much. In our tests in GaN, this method's emission peaks were 0.15 to 0.9 eV too low.", "With the Fermi level less than 0.41 eV below the conduction-band bottom its energy is below zero, so it would form until it had pushed the Fermi level back.", "The charge 0 is stable by only 0.04 eV, which is within this method's error, so it may not be stable at all. Each charge's spin was chosen at a k-point that splits degenerate levels, and in PBEsol unless another came close there, so a higher one may be the true one. Only its likeliest places were calculated, so a lower one may have been missed. Only the nearest neighbours are listed, so longer bonds may be left out. HSE06 often makes so wide a gap too narrow, by a few tenths of an eV or, in the widest, by over 2 eV, so levels may lie further from one edge or both than is given, and one just inside the true gap may be missed. The edges' error also passes into the formation energies of charged states, and of those with a shallow or localised carrier.", "The remaining notes are on the crystal's structure and ground state.", "The crystal's relaxation moved far from the starting structure.", "Another structure of this formula, one built by analogy with a form of IOF₃, in space group P2_12_12_1, whose strongest bonds, judged by their lengths, form a three-dimensional network, lies 27 meV per atom below the crystal."]}, "run_times": {"this_property": ["Our DFT code, r²SCAN single point (20 atoms, 40 k-points): 17 s on 4 vCPUs (AMD EPYC).", "Our DFT code, r²SCAN single point (20 atoms, 140 k-points): 16 s on 16 vCPUs (AMD EPYC).", "Our DFT code, r²SCAN single point with band energies, 2 runs (20 atoms, 40 k-points): 8 s (bands at 14 k-points) and 24 s (bands at 128 k-points) on 16 vCPUs (AMD EPYC).", "Our DFT code, HSE06 single point with band energies (20 atoms, 18 k-points, bands at 1 k-point): 51 s on 16 vCPUs (AMD EPYC).", "Our DFT code, r²SCAN single point with band energies (20 atoms, 72 k-points, bands at 4 k-points): 8 s on 16 vCPUs (AMD EPYC).", "Our DFT code, r²SCAN DFPT Γ-point phonons, permittivity and Born charges with their ground state (20 atoms, 40 k-points, further k-points of its own for the field's response): 82 s on 16 vCPUs (Intel Xeon).", "pydefect, finite-size charge corrections, 11 runs: 2 s each on 4 vCPUs (AMD EPYC), summing to 22 s.", "Our DFT code, r²SCAN+rVV10 single point, 4 runs (1 k-point): from 18 s (61 atoms, charged cell) to 32 s (61 atoms, spin-polarised) on 4 vCPUs (Intel Xeon), summing to 1.7 min.", "Our DFT code, r²SCAN+rVV10 single point with band energies (20 atoms, 72 k-points, bands at 4 k-points): 49 s on 4 vCPUs (Intel Xeon).", "Its runs, timed or not, include those on the perfect crystal, and any on an element, but not those behind its hull of competing phases."]}}